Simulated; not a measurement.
{"formula": "C6H4AgN5", "space_group": "P-1", "property": "relaxed structure and formation energy", "method": {"name": "r²SCAN+rVV10", "program": "dft", "known_error": "On molecular and organic crystals with hydrogen in our tests, none with a Hubbard U, it put 14 formation energies 0.1 eV per atom below their measured enthalpies, and made volumes 5% too small, on average. Its competing phases and elements may have used one too. Put on one zero, their energies agreed within 0.13 meV per atom in nine of ten, but about one magnetic run in fifty ended in another state."}, "notes": ["The hull is built from a list of measured and predicted phases of these elements, in the same method. Most of those were relaxed by a learned potential and then loosely by DFT, which in a few left the potential's cell as it was.", "In our tests the cohesive energies of 22 transition metals missed by 0.4 eV per atom on average, and a compound carries its elements' errors in proportion.", "The formation energy leaves out zero-point energy, which matters with so much hydrogen.", "An organic compound can lie far above the hull and still keep, since its bonds change only over high barriers.", "The groups are judged by their atoms' distances, and leave out bonds to metals.", "A label such as C1 counts that element's sites, in the structure's order.", "The formation energy is relative to fcc Ag, graphite, N₂ molecules and H₂ molecules.", "Our list of phases has no other structure of this formula, so none was compared.", "The gap in r²SCAN+rVV10 is typically 20 to 30% too narrow, by our tests."], "structure": {"cell": {"a": 6.23, "b": 7.463, "c": 7.937, "alpha": 77.89, "beta": 77.11, "gamma": 67.68}, "sites": [["Ag", "2i", 0.2204, 0.1534, 0.4001], ["C", "2i", 0.008, 0.2815, 0.9505], ["C", "2i", 0.1168, 0.5667, 0.1659], ["C", "2i", 0.12, 0.8022, 0.8978], ["C", "2i", 0.2237, 0.4579, 0.6633], ["C", "2i", 0.2516, 0.2236, 0.9207], ["C", "2i", 0.3616, 0.3111, 0.7734], ["N", "2i", 0.0123, 0.478, 0.3046], ["N", "2i", 0.0296, 0.9153, 0.7568], ["N", "2i", 0.2118, 0.9505, 0.6499], ["N", "2i", 0.3501, 0.7689, 0.8798], ["N", "2i", 0.4024, 0.8628, 0.724], ["H", "2i", 0.3074, 0.5098, 0.1412], ["H", "2i", 0.301, 0.5317, 0.547], ["H", "2i", 0.3521, 0.1131, 1.013], ["H", "2i", 0.4483, 0.7342, 0.2543]], "relaxed_in": "r²SCAN+rVV10", "before_relaxation": {"source": "a measured one from the Crystallography Open Database", "space_group": "P-1", "cell": {"a": 6.269, "b": 7.859, "c": 8.061, "alpha": 75.17, "beta": 76.62, "gamma": 68.33}, "sites": [["Ag", "2i", 0.2196, 0.1466, 0.3956], ["C", "2i", 0.0039, 0.2869, 0.9466], ["C", "2i", 0.1187, 0.5559, 0.1627], ["C", "2i", 0.1252, 0.8014, 0.9004], ["C", "2i", 0.217, 0.4717, 0.6657], ["C", "2i", 0.2426, 0.2261, 0.9109], ["C", "2i", 0.3517, 0.3197, 0.7672], ["N", "2i", 0.0153, 0.4633, 0.3009], ["N", "2i", 0.0346, 0.9124, 0.7602], ["N", "2i", 0.2142, 0.9531, 0.653], ["N", "2i", 0.3512, 0.7719, 0.8848], ["N", "2i", 0.4034, 0.8687, 0.7268], ["H", "2i", 0.2801, 0.5136, 0.1384], ["H", "2i", 0.291, 0.5328, 0.5684], ["H", "2i", 0.3297, 0.1234, 0.9824], ["H", "2i", 0.4872, 0.7196, 0.26]]}}, "values": {"formation_energy_eV_per_atom": 0.156, "energy_above_hull_meV_per_atom": 303, "cohesive_energy_eV_per_atom": 5.02, "band_gap_eV": 2.88, "gap_is_direct": false, "least_direct_gap_eV": 2.94, "density_g_per_cm3": 2.56, "volume_Å3_per_atom": 10.3, "magnetic_order": "none", "covalent_groups_of_non_metals_per_formula_unit": {"C6H4N5": 1}, "dimensions_of_bonding": 2, "is_polar": false, "nearest_neighbours_Å": {"C–H": 1.08, "N–N": 1.32, "C–N": 1.33, "C–C": 1.39, "Ag–N": 2.23}, "neighbours": {"Ag": "4 N at 2.23 to 2.45 Å [AgN₄, with angles of 84 to 136°]", "C1": "3 C (1 at 1.39, 1 at 1.40 and 1 at 1.45 Å)", "C2 and C4": "1 H at 1.08 to 1.09 Å, 1 N at 1.33 to 1.34 Å and 1 C at 1.39 to 1.40 Å (N–C–C 123°)", "C3": "2 N at 1.34 Å and 1 C at 1.45 Å", "C5 and C6": "1 H at 1.08 Å and 2 C at 1.39 Å (C–C–C 119°)", "N1": "2 C at 1.33 and 1.34 Å (118° apart) and 1 Ag at 2.33 Å", "N2": "1 N at 1.33 Å, 1 C at 1.34 Å (N–N–C 105°) and 1 Ag at 2.45 Å", "N3 and N5": "2 N at 1.32 to 1.33 Å (109 to 110° apart) and 1 Ag at 2.23 to 2.30 Å", "N4": "1 N at 1.32 Å and 1 C at 1.34 Å (N–N–C 105°)", "H1, H2, H3 and H4": "1 C at 1.08 to 1.09 Å"}, "shortest_distances_of_other_pairs_Å": {"Ag–Ag": 3.84}, "lowest_mixture_of_other_formulas": [{"formula": "C3H6N6", "space_group": "P2_1/c", "share_of_atoms": 0.625, "formation_energy_eV_per_atom": -0.23}, {"formula": "C", "share_of_atoms": 0.25}, {"formula": "N2", "space_group": "P4_2/mnm", "share_of_atoms": 0.062, "formation_energy_eV_per_atom": -0.047, "structure_is_from": "the Materials Project"}, {"formula": "Ag", "share_of_atoms": 0.062}], "energy_above_that_mixture_meV_per_atom": 303}, "measured": ["Measured at 298 K: a = 6.269 Å, b = 7.859 Å, c = 8.061 Å, α = 75.17°, β = 76.62° and γ = 68.33° (Zhang et al., Dalton transactions, 2006; COD 7007145). The relaxed volume is 6.5% smaller. In the measured cell, the relaxed fractional coordinates put every atom but H within 0.12 Å of its measured place, and every H within 0.30 Å. A measured place of H is often rough, above all where it was found with X-rays, which hardly see H and put it too near the atom that it is bonded to.", "Measured: volume 11.02 Å³/atom (298 K, diffraction)."], "notes_on_the_results": {"notes": ["DFT reaches this structure both by itself and after a learned potential has taken the relaxation's first steps. No distortion of lower symmetry was looked for, except any that an order of spins or orbitals brings, so the crystal may be unstable against one.", "Its volume ends 7% smaller than in the measured structure from which it began. The calculation leaves out thermal and zero-point expansion.", "The strongest bonds, judged by their lengths, form layers, and the shortest contact between those is H–H at 1.98 Å. Between atoms other than H it is C–N at 3.12 Å.", "The relaxed crystal is itself among the listed phases, and the Materials Project or the COD lists a sample in its space group.", "No moments survive from a start with parallel spins.", "The band gap is indirect, from a point near k = (0.48, 0.28, 0.4) to a point near k = (−0.27, 0.01, 0.41). The least direct gap lies at a point near k = (0.52, 0.05, 0.28). Here k is in the reciprocal axes of the conventional cell."]}, "run_times": {"relaxation_and_ground_state": ["The learned potential PET-MAD, first guess at the structure, which DFT may not use (32 atoms): 18 s on 4 vCPUs (Intel Xeon).", "r²SCAN+rVV10 single point, 2 runs (32 atoms, 36 k-points, spin-polarised): 11 to 13 s each on 16 vCPUs (AMD EPYC).", "r²SCAN+rVV10 relaxation, 5 runs (32 atoms): from 9 s (36 k-points, 2 steps) to 31 s (36 k-points, 18 steps) on 16 vCPUs (AMD EPYC), summing to 95 s.", "r²SCAN+rVV10 single point with band energies, 3 runs (32 atoms, 36 k-points): from 9 s (bands at 30 k-points) to 19 s (bands at 129 k-points) on 16 vCPUs (AMD EPYC), summing to 38 s.", "Together these used 43 vCPU-minutes."]}}